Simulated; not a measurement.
{"formula": "MgBe2F6", "space_group": "C2/c", "property": "effective masses", "method": {"name": "r²SCAN without spin–orbit coupling or phonons, as the bare bands' conductivity masses, averaged over each edge's carriers at 300 K", "program": "The DFT code and BoltzTraP2 26.3.1", "known_error": "We have no test on bands as narrow as its holes', whose masses depend strongly on the functional, and whose real carriers often hop as small polarons, while in our tests the electrons' masses of 12 semiconductors were 8% off HSE06's."}, "notes": ["A carrier's mass is the harmonic mean over directions.", "The distance to the next band is the least at one k-point, among the states within 0.1 eV of the edge.", "Values are capped at 50 mₑ. A heavier mass is only rough, and the interpolation's noise can make it far too light.", "Coordinates of k are in the reciprocal axes of the conventional cell.", "The remaining notes are on the crystal's structure and ground state.", "The gap of a halide in r²SCAN is typically 25 to 35% too narrow, by our tests."], "values": {"electron_mass_mₑ": 0.62, "electron_masses_by_direction_mₑ": {"at 4° from the normal to the ab plane": 0.61, "at 4° from a": 0.62, "along b": 0.64}, "electron_density_of_states_mass_mₑ": 0.62, "effective_density_of_conduction_states_at_300_K_per_cm3": 1.2e+19, "conduction_bottom_at": "Γ", "distance_to_the_next_conduction_band_eV": 3.32, "hole_mass_mₑ": 13, "hole_masses_by_direction_mₑ": {"along c": 4.9, "along b": "over 50", "normal to the bc plane": "over 50"}, "hole_density_of_states_mass_mₑ": 15, "effective_density_of_valence_states_at_300_K_per_cm3": 1.4e+21, "valence_top_at": "zone-boundary point k = (1, 0, 0)", "distance_to_the_next_valence_band_eV": 0.01}, "structure": {"cell": {"a": 9.374, "b": 8.615, "c": 5.141, "beta": 109.32}, "sites": [["Mg", "4e", 0, 0.1052, 0.25], ["Be", "8f", 0.1987, 0.416, 0.2363], ["F", "8f", 0.1211, 0.0698, 0.6479], ["F", "8f", 0.145, 0.2489, 0.2015], ["F", "8f", 0.1447, 0.4965, 0.4582]], "relaxed_in": "r²SCAN", "starting_structure": "a calculated one from the Alexandria database"}, "ground_state": {"method": "r²SCAN", "program": "dft", "energy_above_hull_meV_per_atom": 12, "magnetic_order": "none"}, "notes_on_the_results": {"notes": ["Holes, whose edge lies at the zone-boundary point k = (1, 0, 0): 4.90 mₑ along c, 53 along b and 170 normal to the bc plane, with a harmonic mean of 13.1. Their density-of-states mass, with all bands and valleys, is 14.6 mₑ. At the edge's own wavevector, the next band lies 0.06 eV lower. Among the states within 0.1 eV of the edge, that vertical distance falls to about 0.01 eV."]}, "run_times": {"this_property": ["r²SCAN single point with band energies, 5 runs (18 atoms, 48 k-points): from 6 s (bands at 84 k-points) to 16 s (bands at 320 k-points) on 16 vCPUs (Intel Xeon), summing to 59 s.", "BoltzTraP2, band interpolation and Boltzmann transport (18 atoms, 9 bands, 479 irreducible k-points): 7 s on 4 vCPUs (AMD EPYC).", "Together these used 16 vCPU-minutes."]}}